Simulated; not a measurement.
{"series": "Ions by the loss of Cl from MoCl2(CO)ₙ, in the gas", "what_changes": "the number of CO ligands, n", "about": "These values are gathered from the members' own records, and the series may have further members that aren't given here. A pair of members is compared in the methods that have both. The methods disagree on it if two put it in opposite orders, each by more than any stated margin, and it's otherwise too close to tell if one is within that margin. Signs are counted likewise. A percentage is null where the mean size is within the margin. Agreement between methods doesn't show that they're right.", "quantities": [{"quantity": "the threshold at 0 K of dissociative attachment, with the electron on what is lost, in eV", "methods_and_checks": ["A threshold is the least energy that an electron has to bring for the parts at rest, with no barrier or resonance calculated, and a negative one means that the step gives out energy. Single points in PySCF, in a triple-zeta basis with diffuse functions (quadruple zeta for CCSD(T)), on ωB97X-D3(BJ) structures, with a shared spin–orbit shift and, unless the value is vertical, zero-point energy. A member may never have been made. Each ion has the lowest form that any start reached. Other isomers weren't searched for, and may lie lower. Thresholds of attachment aren't checked against measurements."], "members": [{"member": "e⁻ + MoCl2 → MoCl + Cl⁻", "ωB97M-V": 0.35, "PBE0-D3(BJ)": 0.38, "r²SCAN-D4": 0.39, "B2GP-PLYP-D3(BJ)": 0.44, "CCSD(T)": 0.39}, {"member": "e⁻ + MoCl2(CO) → MoCl(CO) + Cl⁻", "note": "The methods disagree on the spin of MoCl2(CO): the triplet is lower in B2GP-PLYP-D3(BJ), by up to 0.05 eV. The relaxed MoCl2(CO) is taken as the quintet in every method.", "ωB97M-V": 0.0, "PBE0-D3(BJ)": 0.01, "r²SCAN-D4": 0.03, "B2GP-PLYP-D3(BJ)": 0.05, "CCSD(T)": -0.04}, {"member": "e⁻ + MoCl2(CO)2 → MoCl(CO)2 + Cl⁻", "note": "The methods disagree on the spin of MoCl(CO)2: the doublet is lower in B2GP-PLYP-D3(BJ), by up to 0.02 eV. The relaxed MoCl(CO)2 is taken as the quartet in every method.", "ωB97M-V": 0.4, "PBE0-D3(BJ)": 0.5, "r²SCAN-D4": 0.63, "B2GP-PLYP-D3(BJ)": 0.56, "CCSD(T)": 0.44}, {"member": "e⁻ + MoCl2(CO)3 → MoCl(CO)3 + Cl⁻", "note": "The methods disagree on the spin of MoCl2(CO)3: the triplet is lower in ωB97M-V, by up to 0.08 eV. The relaxed MoCl2(CO)3 is taken as the singlet in every method.", "ωB97M-V": -0.51, "PBE0-D3(BJ)": -0.48, "r²SCAN-D4": -0.46, "B2GP-PLYP-D3(BJ)": -0.46}], "agreement": {"margin": 0.05, "all methods": {"on_each_member's_sign": {"agree": 3, "disagree": 0, "too_close_to_tell": 1}, "on_each_pair's_order": {"agree": 5, "disagree": 0, "too_close_to_tell": 1}}, "PBE0-D3(BJ) against ωB97M-V": {"on_each_member's_sign": {"agree": 3, "disagree": 0, "too_close_to_tell": 1}, "on_each_pair's_order": {"agree": 5, "disagree": 0, "too_close_to_tell": 1}, "mean_difference": 0.0425, "mean_absolute_difference_as_percent_of_the_mean_size": 13.5, "mean_absolute_difference_in_changes_between_members_as_percent_of_their_mean_size": 8.8}, "r²SCAN-D4 against ωB97M-V": {"on_each_member's_sign": {"agree": 3, "disagree": 0, "too_close_to_tell": 1}, "on_each_pair's_order": {"agree": 5, "disagree": 0, "too_close_to_tell": 1}, "mean_difference": 0.0875, "mean_absolute_difference_as_percent_of_the_mean_size": 27.8, "mean_absolute_difference_in_changes_between_members_as_percent_of_their_mean_size": 19.8}, "B2GP-PLYP-D3(BJ) against ωB97M-V": {"on_each_member's_sign": {"agree": 3, "disagree": 0, "too_close_to_tell": 1}, "on_each_pair's_order": {"agree": 5, "disagree": 0, "too_close_to_tell": 1}, "mean_difference": 0.0875, "mean_absolute_difference_as_percent_of_the_mean_size": 27.8, "mean_absolute_difference_in_changes_between_members_as_percent_of_their_mean_size": 12.0}, "CCSD(T) against ωB97M-V": {"on_each_member's_sign": {"agree": 2, "disagree": 0, "too_close_to_tell": 1}, "on_each_pair's_order": {"agree": 2, "disagree": 0, "too_close_to_tell": 1}, "mean_difference": 0.0133, "mean_absolute_difference_as_percent_of_the_mean_size": 16.0, "mean_absolute_difference_in_changes_between_members_as_percent_of_their_mean_size": 20.0}}}, {"quantity": "the threshold at 0 K of dissociative ionisation, in eV", "methods_and_checks": ["A threshold is the least energy that an electron has to bring for the parts at rest, with no barrier or resonance calculated, and a negative one means that the step gives out energy. Single points in PySCF, in a triple-zeta basis with diffuse functions (quadruple zeta for CCSD(T)), on ωB97X-D3(BJ) structures, with a shared spin–orbit shift and, unless the value is vertical, zero-point energy. A member may never have been made. Each ion has the lowest form that any start reached. Other isomers weren't searched for, and may lie lower. The check that follows covers only the members that are marked as within it. On 16 measured thresholds of dissociative ionisation (of halomethanes, three hydrides and three carbonyls), ωB97M-V is off by a mean of 0.25 eV (2.1%), which passes the limit of 3% that was set beforehand, as do its trends."], "members": [{"member": "e⁻ + MoCl2 → MoCl⁺ + Cl + 2 e⁻", "ωB97M-V": 11.93, "PBE0-D3(BJ)": 12.03, "r²SCAN-D4": 12.27, "B2GP-PLYP-D3(BJ)": 11.99, "CCSD(T)": 12.06}, {"member": "e⁻ + MoCl2(CO) → MoCl(CO)⁺ + Cl + 2 e⁻", "note": "The methods disagree on the spin of MoCl2(CO): the triplet is lower in B2GP-PLYP-D3(BJ), by up to 0.05 eV. The relaxed MoCl2(CO) is taken as the quintet in every method.", "ωB97M-V": 11.52, "PBE0-D3(BJ)": 11.61, "r²SCAN-D4": 11.76, "B2GP-PLYP-D3(BJ)": 11.53, "CCSD(T)": 11.53}, {"member": "e⁻ + MoCl2(CO)2 → MoCl(CO)2⁺ + Cl + 2 e⁻", "note": "The quintet of MoCl(CO)2⁺ lies too close to its triplet to be sure of its spin.", "ωB97M-V": 11.78, "PBE0-D3(BJ)": 11.93, "r²SCAN-D4": 12.11, "B2GP-PLYP-D3(BJ)": 11.94, "CCSD(T)": 11.88}, {"member": "e⁻ + MoCl2(CO)3 → MoCl(CO)3⁺ + Cl + 2 e⁻", "note": "The methods disagree on the spin of MoCl2(CO)3: the triplet is lower in ωB97M-V, by up to 0.08 eV. The relaxed MoCl2(CO)3 is taken as the singlet in every method.", "ωB97M-V": 11.21, "PBE0-D3(BJ)": 11.47, "r²SCAN-D4": 11.63, "B2GP-PLYP-D3(BJ)": 11.56}], "agreement": {"margin": 0.05, "all methods": {"on_each_member's_sign": {"agree": 4, "disagree": 0}, "on_each_pair's_order": {"agree": 4, "disagree": 0, "too_close_to_tell": 2}}, "PBE0-D3(BJ) against ωB97M-V": {"on_each_member's_sign": {"agree": 4, "disagree": 0}, "on_each_pair's_order": {"agree": 6, "disagree": 0}, "mean_difference": 0.15, "mean_absolute_difference_as_percent_of_the_mean_size": 1.3, "mean_absolute_difference_in_changes_between_members_as_percent_of_their_mean_size": 23.1}, "r²SCAN-D4 against ωB97M-V": {"on_each_member's_sign": {"agree": 4, "disagree": 0}, "on_each_pair's_order": {"agree": 6, "disagree": 0}, "mean_difference": 0.333, "mean_absolute_difference_as_percent_of_the_mean_size": 2.9, "mean_absolute_difference_in_changes_between_members_as_percent_of_their_mean_size": 22.7}, "B2GP-PLYP-D3(BJ) against ωB97M-V": {"on_each_member's_sign": {"agree": 4, "disagree": 0}, "on_each_pair's_order": {"agree": 4, "disagree": 0, "too_close_to_tell": 2}, "mean_difference": 0.145, "mean_absolute_difference_as_percent_of_the_mean_size": 1.2, "mean_absolute_difference_in_changes_between_members_as_percent_of_their_mean_size": 46.3}, "CCSD(T) against ωB97M-V": {"on_each_member's_sign": {"agree": 3, "disagree": 0}, "on_each_pair's_order": {"agree": 3, "disagree": 0}, "mean_difference": 0.08, "mean_absolute_difference_as_percent_of_the_mean_size": 0.7, "mean_absolute_difference_in_changes_between_members_as_percent_of_their_mean_size": 29.3}}}, {"quantity": "the threshold at 0 K of dissociative attachment, with the electron on what remains, in eV", "methods_and_checks": ["A threshold is the least energy that an electron has to bring for the parts at rest, with no barrier or resonance calculated, and a negative one means that the step gives out energy. Single points in PySCF, in a triple-zeta basis with diffuse functions (quadruple zeta for CCSD(T)), on ωB97X-D3(BJ) structures, with a shared spin–orbit shift and, unless the value is vertical, zero-point energy. A member may never have been made. Each ion has the lowest form that any start reached. Other isomers weren't searched for, and may lie lower. Thresholds of attachment aren't checked against measurements."], "members": [{"member": "e⁻ + MoCl2 → MoCl⁻ + Cl", "note": "The quintet of MoCl⁻ lies too close to its septet to be sure of its spin.", "ωB97M-V": 2.82, "PBE0-D3(BJ)": 2.76, "r²SCAN-D4": 2.79, "B2GP-PLYP-D3(BJ)": 2.88, "CCSD(T)": 2.69}, {"member": "e⁻ + MoCl2(CO) → MoCl(CO)⁻ + Cl", "note": "The methods disagree on the spin of MoCl2(CO): the triplet is lower in B2GP-PLYP-D3(BJ), by up to 0.05 eV. The relaxed MoCl2(CO) is taken as the quintet in every method.", "ωB97M-V": 2.29, "PBE0-D3(BJ)": 2.1, "r²SCAN-D4": 2.12, "B2GP-PLYP-D3(BJ)": 2.24, "CCSD(T)": 2.01}, {"member": "e⁻ + MoCl2(CO)2 → MoCl(CO)2⁻ + Cl", "ωB97M-V": 1.71, "PBE0-D3(BJ)": 1.57, "r²SCAN-D4": 1.66, "B2GP-PLYP-D3(BJ)": 1.37, "CCSD(T)": 1.39}, {"member": "e⁻ + MoCl2(CO)3 → MoCl(CO)3⁻ + Cl", "note": "The methods disagree on the spin of MoCl2(CO)3: the triplet is lower in ωB97M-V, by up to 0.08 eV. The relaxed MoCl2(CO)3 is taken as the singlet in every method.", "ωB97M-V": -0.14, "PBE0-D3(BJ)": -0.4, "r²SCAN-D4": -0.4, "B2GP-PLYP-D3(BJ)": -0.64}], "agreement": {"margin": 0.05, "all methods": {"on_each_member's_sign": {"agree": 4, "disagree": 0}, "on_each_pair's_order": {"agree": 6, "disagree": 0}}, "PBE0-D3(BJ) against ωB97M-V": {"on_each_member's_sign": {"agree": 4, "disagree": 0}, "on_each_pair's_order": {"agree": 6, "disagree": 0}, "mean_difference": -0.162, "mean_absolute_difference_as_percent_of_the_mean_size": 9.3, "mean_absolute_difference_in_changes_between_members_as_percent_of_their_mean_size": 6.9}, "r²SCAN-D4 against ωB97M-V": {"on_each_member's_sign": {"agree": 4, "disagree": 0}, "on_each_pair's_order": {"agree": 6, "disagree": 0}, "mean_difference": -0.127, "mean_absolute_difference_as_percent_of_the_mean_size": 7.3, "mean_absolute_difference_in_changes_between_members_as_percent_of_their_mean_size": 8.6}, "B2GP-PLYP-D3(BJ) against ωB97M-V": {"on_each_member's_sign": {"agree": 4, "disagree": 0}, "on_each_pair's_order": {"agree": 6, "disagree": 0}, "mean_difference": -0.207, "mean_absolute_difference_as_percent_of_the_mean_size": 13.6, "mean_absolute_difference_in_changes_between_members_as_percent_of_their_mean_size": 20.8}, "CCSD(T) against ωB97M-V": {"on_each_member's_sign": {"agree": 3, "disagree": 0}, "on_each_pair's_order": {"agree": 3, "disagree": 0}, "mean_difference": -0.243, "mean_absolute_difference_as_percent_of_the_mean_size": 10.7, "mean_absolute_difference_in_changes_between_members_as_percent_of_their_mean_size": 17.1}}}]}